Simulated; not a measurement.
{"formula": "C32H22Cl2N2O4Pd", "space_group": "P-1", "property": "Bader charges", "method": {"name": "r²SCAN+rVV10, with Bader's analysis of the density", "program": "our DFT code", "known_error": "In our tests on over 100 crystals, our DFT code's and VASP's mean charges of an element differed by 0.01 e in the median, and by about 0.3 e at most, in perchlorates, where our DFT code's match a calculation with all the electrons."}, "notes": ["Sites are numbered by element in the order of the structure's list, and are given only where an element's atoms differ by 0.05 e or more.", "A Bader charge is not an oxidation state: in a salt it's usually smaller, and in an alloy it also counts how the atoms share the space.", "Our own script averages the atoms' charges, and gives any maximum of the density on a bond between two like atoms of a non-metal or metalloid to those atoms."], "caution": "The crystal's structure or ground state is in some doubt; see the notes after the results.", "structure": {"cell": {"a": 7.997, "b": 9.357, "c": 9.986, "alpha": 65.09, "beta": 74.94, "gamma": 77.2}, "sites": [["N", "2i", 0.0186, 0.8439, 0.9024], ["H", "2i", 0.1438, 0.5122, 0.4883], ["H", "2i", 0.2208, 0.8009, 0.5814], ["H", "2i", 0.2088, 0.2127, 0.8462], ["H", "2i", 0.2152, 0.11, 0.5159], ["H", "2i", 0.2337, 0.5338, 0.1284], ["H", "2i", 0.3559, 0.7862, 0.3698], ["H", "2i", 0.3668, 0.8254, 0.943], ["H", "2i", 0.3928, 0.0128, 0.1282], ["H", "2i", 0.4224, 0.4032, 0.7469], ["H", "2i", 0.4297, 0.5682, 0.8847], ["H", "2i", 0.4469, 0.2762, 0.4494], ["Pd", "1a", 0, 0, 0], ["C", "2i", 0.0016, 0.5997, 0.6285], ["C", "2i", 0.006, 0.6787, 0.7296], ["C", "2i", 0.1019, 0.2599, 0.0469], ["C", "2i", 0.1113, 0.3486, 0.1309], ["C", "2i", 0.127, 0.7813, 0.6852], ["C", "2i", 0.1342, 0.8603, 0.7757], ["C", "2i", 0.2174, 0.2804, 0.9088], ["C", "2i", 0.2309, 0.4613, 0.0685], ["C", "2i", 0.2754, 0.958, 0.7336], ["C", "2i", 0.3009, 0.0831, 0.5938], ["C", "2i", 0.3351, 0.3877, 0.8537], ["C", "2i", 0.3397, 0.4804, 0.9324], ["C", "2i", 0.3869, 0.9224, 0.834], ["C", "2i", 0.4321, 0.1762, 0.5567], ["C", "2i", 0.4579, 0.8587, 0.3432], ["C", "2i", 0.479, 0.9869, 0.2055], ["O", "2i", 0.1365, 0.4237, 0.3861], ["O", "2i", 0.1558, 0.5634, 0.5565], ["Cl", "2i", 0.1193, 0.8049, 0.2006]], "relaxed_in": "r²SCAN+rVV10", "starting_structure": "a measured one from the Crystallography Open Database"}, "values": {"mean_charges_e": {"N": -1.24, "H": 0.13, "Pd": 0.75, "C": 0.15, "O": -1.23, "Cl": -0.56}, "charges_of_unlike_sites_e": {"H1": 0.66, "H2": 0.11, "H3": 0.1, "H4": 0.06, "H5": 0.11, "H6": 0.07, "H7": 0.08, "H8": 0.07, "H9": 0.07, "H10": 0.06, "H11": 0.06, "C1": 1.7, "C2": -0.02, "C3": 0.46, "C4": 0.01, "C5": 0.0, "C6": 0.58, "C7": -0.02, "C8": -0.03, "C9": -0.02, "C10": -0.01, "C11": -0.02, "C12": -0.03, "C13": -0.05, "C14": -0.03, "C15": -0.05, "C16": -0.03}, "mean_basin_volumes_Å3": {"N": 11.3, "H": 5.9, "Pd": 16.2, "C": 10.2, "O": 16.6, "Cl": 31.8}}, "ground_state": {"method": "r²SCAN+rVV10", "program": "our DFT code", "energy_above_hull_meV_per_atom": 209, "magnetic_order": "none"}, "notes_on_the_results": {"notes": ["The basins leave out 4% of the cell, where the density is under 0.001 electrons per bohr³.", "The remaining notes are on the crystal's structure and ground state.", "In our tests on crystals of molecules, so narrow a gap in r²SCAN+rVV10 was typically 25 to 40% narrower than HSE06's."]}, "run_times": {"this_property": ["Our DFT code, r²SCAN+rVV10 single point with Bader charges (63 atoms, 64 k-points): 35 s on 16 vCPUs (AMD EPYC)."]}}